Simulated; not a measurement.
{"formula": "C16H16ClNO3S", "space_group": "P2_1", "property": "band gap", "method": {"name": "HSE06, without phonons or spin–orbit coupling, but for the values that name the coupling", "program": "dft", "known_error": "In our tests on crystals of molecules or rare-gas atoms, HSE06's gap was 2 to 4.6 eV narrower than our G₀W₀'s and 3.8 narrower than one measured band gap, though 0.3 above one edge of absorption."}, "notes": ["HSE06's band edges were sought on its k-mesh, at points where the ground state's bands lie at or near their edges, and where its own levels pointed to a narrower gap. So a place that symmetry doesn't fix is usually taken from those bands, and is only rough.", "Coordinates of k are in the reciprocal axes of the conventional cell."], "structure": {"cell": {"a": 6.48, "b": 14.997, "c": 8.015, "beta": 103.96}, "sites": [["C", "2a", 0.0696, 0, 0.23], ["C", "2a", 0.0732, 0.6316, 0.0187], ["C", "2a", 0.0811, 0.852, 0.6116], ["C", "2a", 0.0948, 0.0769, 0.968], ["C", "2a", 0.0927, 0.3068, 0.3292], ["C", "2a", 0.1023, 0.5548, 0.7625], ["C", "2a", 0.1178, 0.3288, 0.6818], ["C", "2a", 0.1535, 0.3214, 0.1837], ["C", "2a", 0.1587, 0.9371, 0.3777], ["C", "2a", 0.1636, 0.0114, 0.0918], ["C", "2a", 0.1746, 0.6198, 0.8858], ["C", "2a", 0.2184, 0.2406, 0.4506], ["C", "2a", 0.3016, 0.9938, 0.5175], ["C", "2a", 0.3015, 0.2848, 0.6261], ["C", "2a", 0.3372, 0.2693, 0.1655], ["C", "2a", 0.3447, 0.5249, 0.34], ["H", "2a", 0.0042, 0.2772, 0.7026], ["H", "2a", 0.0798, 0.3684, 0.0842], ["H", "2a", 0.1265, 0.6837, 0.1132], ["H", "2a", 0.1168, 0.184, 0.4644], ["H", "2a", 0.1561, 0.9021, 0.7052], ["H", "2a", 0.1729, 0.0843, 0.8636], ["H", "2a", 0.1784, 0.5447, 0.6574], ["H", "2a", 0.1792, 0.3625, 0.8043], ["H", "2a", 0.2032, 0.802, 0.6016], ["H", "2a", 0.1888, 0.506, 0.356], ["H", "2a", 0.2601, 0.887, 0.337], ["H", "2a", 0.3085, 0.662, 0.8798], ["H", "2a", 0.3761, 0.2357, 0.7223], ["H", "2a", 0.372, 0.5961, 0.3615], ["H", "2a", 0.3637, 0.5075, 0.2126], ["H", "2a", 0.4185, 0.3355, 0.616], ["O", "2a", 0.2379, 0.0495, 0.6025], ["O", "2a", 0.4251, 0.2713, 0.0478], ["O", "2a", 0.5056, 0.9749, 0.5314], ["N", "2a", 0.0084, 0.3947, 0.5561], ["S", "2a", 0.4227, 0.1993, 0.3519], ["Cl", "2a", 0.3716, 0.9426, 0.0681]], "relaxed_in": "r²SCAN+rVV10", "starting_structure": "a measured one from the Crystallography Open Database"}, "values": {"band_gap_eV": 4.24, "gap_type": "indirect", "valence_top_at": "Γ", "conduction_bottom_at": "near k = (0.18, 0, 0.4)", "least_direct_gap_eV": 4.28, "least_direct_gap_at": "near k = (0.06, 0, 0.33)", "band_gap_with_spin_orbit_eV": 4.24}, "ground_state": {"method": "r²SCAN+rVV10", "program": "dft", "energy_above_hull_meV_per_atom": 238, "band_gap_eV": 3.21, "magnetic_order": "none"}, "notes_on_the_results": {"notes": ["Spin–orbit coupling doesn't change the gap in r²SCAN on this structure, and so is taken not to change HSE06's.", "The remaining notes are on the crystal's structure and ground state.", "Its volume ends 5% smaller than in the measured structure from which it began. The calculation leaves out thermal and zero-point expansion."]}, "run_times": {"this_property": ["HSE06 single point with band energies (76 atoms, 8 k-points, bands at 6 k-points): 66 s on 32 vCPUs (Intel Xeon).", "r²SCAN single point, 2 runs (76 atoms): 7 s (12 k-points) and 58 s (60 k-points) on 16 vCPUs.", "r²SCAN single point with band energies, 2 runs (76 atoms, 12 k-points): 60 s (bands at 35 k-points) and 2.2 min (bands at 81 k-points) on 16 vCPUs (Intel Xeon).", "r²SCAN+SOC single point with band energies (76 atoms, 12 k-points, with a search for the band edges over many further k-points): 4.8 min on 16 vCPUs (Intel Xeon).", "Together these used 3.0 vCPU-hours.", "Of these, the runs added for a study of the band edges with spin–orbit coupling (methods run: r²SCAN, r²SCAN+SOC) used 2.4 vCPU-hours.", "A calculation may also rest on runs that weren't added for it."]}}